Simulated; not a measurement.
{"formula": "HfS2", "space_group": "P-3m1", "property": "point defect", "of": {"defect": "interstitial H"}, "method": {"name": "HSE06 supercell at one k-point, with the atoms held where r²SCAN+rVV10 left them after a search in PBEsol, and corrected for its size", "program": "VASP 6.6.1, with our DFT code for the band gap and the permittivities, and pydefect 0.10.1 for the correction", "known_error": "Hydrogen's levels were 0.09 eV from measured ones on average in eight semiconductors."}, "notes": ["Charges from +1 to −1 were calculated, in a supercell of 54 atoms whose images lie 10.9 Å apart. There, at one mean-value k-point, away from Γ, VASP relaxed eleven defect structures with PBEsol, and then, with r²SCAN+rVV10, the best at each charge that the defect held. A relaxation stops, often at its first step in the second functional, once it is predicted to gain under 4 meV more in the first or 8 meV in the second, and that gain is counted. One that runs out of steps may have up to 50 meV left. The size correction (after Kumagai and Oba) uses a static permittivity of 5 to 36 by axis.", "VASP then ran HSE06 on three of the defect's structures and on the perfect cell, with the atoms held. Those are the states that were stable in r²SCAN or might become so, and the hybrid hasn't tested any other charge. The valence-band top is the perfect cell's highest level, moved by r²SCAN's step from its k-point to the true top, and the gap of 1.9 eV is HSE06's by our DFT code. These values leave out spin–orbit coupling, which hardly changes the ground state's gap.", "Only the nearest neighbours are listed, so longer bonds may be left out.", "The remaining notes are on the crystal's structure and ground state.", "A crystal with this formula and space group has been made, but this one began from another, predicted structure, and needn't have the same arrangement of atoms.", "The gap in r²SCAN+rVV10 is typically 20 to 30% too narrow, by our tests."], "caution": "The crystal's structure or ground state is in some doubt; see the notes after the results.", "structure": {"cell": {"a": 3.63, "c": 5.88}, "sites": [["Hf", "1a", 0, 0, 0], ["S", "2d", "1/3", "2/3", 0.2446]], "relaxed_in": "r²SCAN+rVV10", "starting_structure": "a guess, made by putting other elements into another crystal's structure, and relaxing or resizing it with learned potentials"}, "values": {"host_band_gap_eV": 1.86, "stable_charges": [1, -1], "transition_levels": [{"charges": "+1/-1", "above_valence_band_eV": 1.73, "below_conduction_band_eV": 0.13}]}, "ground_state": {"method": "r²SCAN+rVV10", "program": "our DFT code", "energy_above_hull_meV_per_atom": 0, "magnetic_order": "none"}, "notes_on_the_results": {"notes": ["As the Fermi level rises through the gap, the defect's charge goes from +1 to −1. (+1/−1) lies 1.73 eV above the valence-band top and 0.13 eV below the conduction-band bottom. It takes more than one electron at once (negative U), and there the charge 0 lies 0.11 eV higher by a hydrogen-like estimate.", "Counting from the valence-band top, the study from r²SCAN+rVV10's energies, in the same gap, has (+1/−1) at 1.67 eV.", "At a charge of +1, it has 1 S at 1.35 Å. At a charge of −1, it has 3 Hf at 2.01 to 2.04 Å and 4 S at 2.34 to 2.42 Å.", "The remaining notes are on the crystal's structure and ground state.", "The crystal's relaxation began in space group P-3m1 with 9 atoms in the primitive cell, and ended within 0.03 Å of a smaller cell in that group.", "Only estimates put some other structures of this formula higher, so one may still be lower. They rest on stored DFT results in our DFT code's r²SCAN, shifted by a fit to the scale of our DFT code's r²SCAN+rVV10. Only the shift depends on structures that a learned potential relaxed."]}, "run_times": {"this_property": ["Our DFT code, r²SCAN single point, 2 runs (3 atoms): 4 s (196 k-points) and 5 s (700 k-points) on 4 vCPUs (AMD EPYC).", "Our DFT code, r²SCAN single point with band energies, 3 runs (3 atoms): from 6 s (196 k-points, bands at 119 k-points) to 6 s (320 k-points, bands at 4 k-points) on 4 vCPUs (AMD EPYC), summing to 18 s.", "Our DFT code, HSE06 single point with band energies (3 atoms, 288 k-points, bands at 4 k-points): 49 s on 16 vCPUs (Intel Xeon).", "Our DFT code, r²SCAN DFPT Γ-point phonons, permittivity and Born charges with their ground state (3 atoms, 288 k-points, further k-points of its own for the field's response): 27 s on 4 vCPUs (AMD EPYC).", "pydefect, finite-size charge corrections, 14 runs: 2 to 4 s each on 4 vCPUs, summing to 41 s.", "Its runs, timed or not, include those on the perfect crystal, and the semilocal search for the defect's structures."]}}